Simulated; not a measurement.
{"subject": "Segregation of Ru in place of Co to the coincidence interface of Si-terminated CoSi2(111) with Ta-terminated WC-type TaN(0001)", "series": ["Guests in place of Co at the coincidence interface of Si-terminated CoSi2(111) with Ta-terminated WC-type TaN(0001), in which the guest changes", "Ru in place of Co at the interfaces of CoSi2 (fluorite), in which the other material or the faces that meet changes"], "method": "Plane-wave PAW r²SCAN, at a cutoff of 510 eV, with no spin–orbit coupling, zero-point energy or entropy. The periodic cell has 189 sites and one guest for every 0.86 nm² of the interface, 9.9 Å from its images. Its size is fixed, and its second interface, whose atoms are held, is 15.5 Å away across the CoSi2. The learned potential PET-MAD proposed forms at the interface from 50 starts. r²SCAN relaxed 7 of those forms, mostly the likeliest to be lowest. The perfect crystal, in a cell of 96 sites, was searched likewise. Throughout, the perfect crystal included, the guest replaces one Co atom. It may prefer another sort of site, which isn't compared here. A guest beside a vacancy wasn't tried, and a large one may lie lower there. Nor was it tried on the sites of the TaN or inside that, where it may lie lower. Relaxations ran to 0.015 eV/Å, looser than the program's default, on 4 k-points with a Gaussian smearing of 0.25 eV. Each energy is a single point on 24 k-points, at a smearing of 0.15 eV, with a search for lower electronic states, extrapolated to no smearing. In those the program solves a few k-points and interpolates to the rest, which isn't its default, and the search's trials take a coarser mesh. The other cells' meshes are about as dense. The other methods are such single points on r²SCAN's lowest structures, scaled to their own volume of CoSi2: PBEsol (480 eV, lengths × 0.9993) and RPBE (480 eV, lengths × 1.0144). Neighbours are an element's atoms up to 1.25 times as far as its nearest. A segregation energy is a form's energy less that of the guest's lowest form in the perfect crystal, so a negative one means that the interface binds it. Whether the guest would dissolve or precipitate isn't tested.", "known_errors": "In our tests on 6 cases at interfaces, twice the area moved the lowest segregation energy by 0.04 eV on average (8% of the mean size, and at most 0.11 eV), and the change in the work of separation by 0.07 eV on average (8% of the mean size, and at most 0.18 eV). Harder searches on other potentials found a form over 0.05 eV lower, in the bulk or at the interface, in none of 20 random cases, and on the faces in 4 of 20. None of those tests had a compound wire or SiO2. ", "lab_check": "Too few measurements could be compared to pass or fail our segregation energies at interfaces. Against the only one, a loosely measured enthalpy at Al's interface with Al₂O₃, r²SCAN bound the guest too weakly, by 57% of the measured size.", "clean_interface": {"method": "r²SCAN", "surface_cells_of_wire_and_partner": [7, 12], "angle_between_their_shortest_lattice_vectors_deg": 10.9, "wire_strain_percent": 0, "partner_principal_strains_percent": [-2.2, -2.2], "wire_thickness_A": 15.5, "partner_thickness_A": 11.0, "wire_atoms_in_a_full_layer": 21, "wire_atoms_added_at_the_interface": 0, "wires_outer_layers": [{"atoms": 21, "spacing_from_the_partners_first_layer_A": 2.78}], "pairs_across_the_interface": {"Co-N": {"shortest_A": 3.96}, "Co-Ta": {"shortest_A": 2.75, "within_3.55_A": {"pairs_per_nm2": 21.0, "mean_A": 3.06}}, "Si-N": {"shortest_A": 3.57}, "Si-Ta": {"shortest_A": 2.42, "within_3.37_A": {"pairs_per_nm2": 25.7, "mean_A": 2.79}}}, "a_layer_of_the_wire": "It has 3 planes, over which its values are means. The outermost plane is 2.15 Å from the partner's first layer.", "work_of_separation_J_m2": 3.88, "work_of_parting_one_layer_within_the_wire_J_m2": 2.96, "found_by": "learned potentials' searches over translations and the number of the wire's formula units, with the lowest forms relaxed in r²SCAN. The orientation and termination were chosen, and the interface was kept sharp."}, "in_the_perfect_crystal": [{"form": "in place of Co", "r²SCAN": {"site_without_the_guest": {"neighbours": "8 Si at a mean 2.30 Å", "Voronoi_volume_A3": 10.6}, "guest_to_neighbours_A": {"Si": [2.4, 2.4, 2.4, 2.4, 2.41, 2.41, 2.41, 2.41]}, "guest_Voronoi_volume_A3": 12.1, "largest_move_of_the_host_A": 0.11, "guest_Bader_charge_e": -1.62}}], "at_the_interface": [{"form": "in place of Co, 1.4 Å from the plane (the roomiest site)", "such_places_per_nm2": 1.17, "r²SCAN": {"site_without_the_guest": {"neighbours": "7 Si at a mean 2.39 Å and 3 Ta at a mean 3.03 Å", "Voronoi_volume_A3": 12.5}, "guest_to_neighbours_A": {"Si": [2.32, 2.38, 2.41, 2.44, 2.49, 2.62, 2.66], "Ta": [2.75, 2.96, 3.27]}, "guest_Voronoi_volume_A3": 13.6, "largest_move_of_the_host_A": 0.14, "guest_Bader_charge_e": -1.28, "segregation_energy_eV": -1.07}}, {"form": "in place of Co, 1.5 Å from the plane", "such_places_per_nm2": 1.17, "r²SCAN": {"site_without_the_guest": {"neighbours": "7 Si at a mean 2.36 Å and 3 Ta at a mean 3.12 Å", "Voronoi_volume_A3": 12.4}, "guest_to_neighbours_A": {"Si": [2.39, 2.4, 2.4, 2.43, 2.44, 2.62, 2.63], "Ta": [2.79, 3.03, 3.22]}, "guest_Voronoi_volume_A3": 13.7, "largest_move_of_the_host_A": 0.33, "guest_Bader_charge_e": -1.17, "segregation_energy_eV": -1.0}}, {"form": "in place of Co, 1.4 Å from the plane", "such_places_per_nm2": 1.17, "r²SCAN": {"site_without_the_guest": {"neighbours": "7 Si at a mean 2.34 Å and 3 Ta at a mean 3.02 Å", "Voronoi_volume_A3": 11.8}, "guest_to_neighbours_A": {"Si": [2.34, 2.38, 2.41, 2.42, 2.48, 2.72, 2.73], "Ta": [2.78, 2.84, 3.26]}, "guest_Voronoi_volume_A3": 13.5, "largest_move_of_the_host_A": 0.29, "guest_Bader_charge_e": -1.36, "segregation_energy_eV": -0.96}}, {"form": "in place of Co, 1.8 Å from the plane", "such_places_per_nm2": 1.17, "r²SCAN": {"site_without_the_guest": {"neighbours": "7 Si at a mean 2.27 Å", "Voronoi_volume_A3": 11.2}, "guest_off_that_site_A": 0.58, "guest_to_neighbours_A": {"Si": [2.31, 2.35, 2.41, 2.46, 2.49, 2.6, 2.66], "Ta": [2.71, 2.97, 3.32]}, "guest_Voronoi_volume_A3": 13.5, "largest_move_of_the_host_A": 0.74, "guest_Bader_charge_e": -1.36, "segregation_energy_eV": -0.87}}, {"form": "in place of Co, 1.5 Å from the plane", "such_places_per_nm2": 1.17, "r²SCAN": {"site_without_the_guest": {"neighbours": "7 Si at a mean 2.32 Å and 3 Ta at a mean 3.08 Å", "Voronoi_volume_A3": 11.5}, "guest_off_that_site_A": 0.42, "guest_to_neighbours_A": {"Si": [2.34, 2.34, 2.4, 2.42, 2.45, 2.69, 2.74], "Ta": [2.7, 2.98, 3.22]}, "guest_Voronoi_volume_A3": 13.3, "largest_move_of_the_host_A": 0.48, "guest_Bader_charge_e": -1.46, "segregation_energy_eV": -0.72}}, {"form": "in place of Co, 1.5 Å from the plane", "such_places_per_nm2": 1.17, "r²SCAN": {"site_without_the_guest": {"neighbours": "7 Si at a mean 2.33 Å and 3 Ta at a mean 2.98 Å", "Voronoi_volume_A3": 11.4}, "guest_to_neighbours_A": {"Si": [2.28, 2.36, 2.38, 2.42, 2.45, 2.58, 2.61], "Ta": [2.86, 2.95, 3.07]}, "guest_Voronoi_volume_A3": 12.8, "largest_move_of_the_host_A": 0.4, "guest_Bader_charge_e": -1.64, "segregation_energy_eV": -0.57}}, {"form": "in place of Co, 1.4 Å from the plane (the tightest site)", "such_places_per_nm2": 1.17, "r²SCAN": {"site_without_the_guest": {"neighbours": "7 Si at a mean 2.23 Å and 1 Ta at a mean 2.94 Å", "Voronoi_volume_A3": 10.5}, "guest_off_that_site_A": 0.93, "guest_to_neighbours_A": {"Si": [2.31, 2.33, 2.37, 2.4, 2.42, 2.64, 2.73], "Ta": [2.65, 3.18, 3.24]}, "guest_Voronoi_volume_A3": 13.1, "largest_move_of_the_host_A": 0.92, "guest_Bader_charge_e": -1.6, "segregation_energy_eV": -0.18}}], "lowest_form": {"segregation_energy_eV": {"r²SCAN": -1.07, "PBEsol": -1.02, "RPBE": -0.95}, "agreement": "The methods agree on the sign. In r²SCAN, PBEsol and RPBE the interface binds the guest. They span 0.12 eV, or 11% of the largest."}, "cohesion": {"method": "The cell is parted between its two materials by 13 Å of vacuum, with a dipole correction, and relaxed. The change in the work of separation is the guest's energy on the faces less that in its lowest form at the interface (Rice and Wang's measure), so a positive one strengthens it and a negative one embrittles it. This is ideal brittle parting, with no plasticity, and it matters only as far as the guest gathers there. r²SCAN relaxed 3 of the potential's forms on the faces. The two materials stay joined at the cell's second interface.", "lab_check": "This sort missed its lab check, of the sign of a guest's effect on adhesion. With the guest in the lowest form that counted on either face, r²SCAN (in some cases r²SCAN+rVV10) had the right sign in 12 of 13 cases where it lowers a measured adhesion, and in 6 of 11 where it raises one (3 of 11 before we found values on oxides' faces unsound, and stopped counting them). With the guest kept on the wire's face those were 9 of 13 and 9 of 11. Most of the measurements are loose, and a bare face can be far more reactive than a real one.", "with_the_guest_on_the_face_of_the_wire": {"form": "in place of Co, 0.4 Å beneath the outermost plane of the face of CoSi2, though open to the vacuum", "r²SCAN": {"site_without_the_guest": {"neighbours": "7 Si at a mean 2.29 Å"}, "guest_to_neighbours_A": {"Si": [2.37, 2.37, 2.37, 2.44, 2.45, 2.45, 2.47]}, "largest_move_of_the_host_A": 0.18, "guest_Bader_charge_e": -1.31, "change_in_work_function_eV": -0.06, "segregation_energy_eV": -0.53}, "change_in_work_of_separation_eV_per_guest": {"r²SCAN": 0.53, "PBEsol": 0.56, "RPBE": 0.54}, "at_this_coverage": {"r²SCAN": {"J_m2": 0.1, "percent_of_the_clean_work": 2.6}}, "agreement": "The methods agree on the sign. In r²SCAN, PBEsol and RPBE it raises the work of separation of the interface. They span 0.03 eV, or 5% of the largest."}, "with_the_guest_on_the_face_of_the_other_material": {"form": "1.9 Å beyond the outermost plane of the face of TaN, with one Co site left empty on the other face", "r²SCAN": {"site_without_the_guest": {"neighbours": "7 Si at a mean 2.29 Å"}, "guest_to_neighbours_A": {"Ta": [2.48, 2.48, 2.48], "N": [3.33]}, "largest_move_of_the_host_A": 0.13, "guest_Bader_charge_e": -0.86, "change_in_work_function_eV": -0.6, "segregation_energy_eV": 0.49}, "change_in_work_of_separation_eV_per_guest": {"r²SCAN": 1.56, "PBEsol": 1.9, "RPBE": 1.4}, "at_this_coverage": {"r²SCAN": {"J_m2": 0.29, "percent_of_the_clean_work": 7.5}}, "agreement": "The methods agree on the sign. In r²SCAN, PBEsol and RPBE it raises the work of this parting, which isn't the easiest. They span 0.50 eV, or 26% of the largest."}, "notes_on_the_results": {"doubts": ["The clean CoSi2 parts more easily within itself, so this isn't where the joint would break, and its own atoms may also gain by staying on the other face."]}}, "structure": {"about": "The lowest form at the interface, relaxed in r²SCAN, in Å, from the guest outwards. The interface is normal to z.", "cell": [[9.396, 3.255, 0.0], [-7.517, 6.51, 0.0], [-0.164, 0.915, 26.537]], "atoms": "Ru 0.00 0.00 0.00; Si -0.04 2.31 0.17; Si 2.23 -0.83 0.14; Si -2.16 -1.03 0.32; Si 0.14 -2.12 -1.20; Si -1.82 1.18 -1.22; Si 2.00 1.19 -1.21; Si 0.10 0.07 -2.65; Ta -0.98 -0.64 2.49; Ta 0.94 1.48 2.38; Ta 1.75 -1.23 2.47; Co -1.64 -3.22 -0.12; Ta -1.93 2.08 2.29; Co 2.00 -3.08 -0.22; Co 1.89 3.27 -0.27; Co -3.73 0.10 -0.68; Co -1.84 3.43 -0.19; Co 3.98 0.16 -0.54; Co 0.11 -2.09 -3.45; N -0.68 0.99 3.85; Co -1.74 1.20 -3.48; Ta -0.09 -3.31 2.44; Co 1.97 1.15 -3.46; Si -3.66 2.13 0.23; N 0.22 -1.73 3.94; Si -3.58 -2.09 -1.32; Si 0.23 -4.41 0.26; N 2.13 0.42 3.88; Ta -3.83 -0.08 2.28; Ta 3.69 0.90 2.36; Si -1.74 -3.17 -2.66; Si 3.88 -2.08 -1.23; Si 1.99 -3.16 -2.66; Si 0.10 4.45 -1.18; Si -1.77 3.35 -2.66; Si -3.64 0.07 -2.89; Ta -2.88 -2.80 2.36; Si 1.97 3.32 -2.69; Si -1.73 -0.98 -4.27; Ta -0.06 4.25 2.16; N -2.60 -1.19 3.84; Si 1.99 -1.02 -4.25; Si 3.90 0.08 -2.80; Si 0.12 2.27 -4.26; N 1.17 3.15 3.79; N -3.51 1.53 3.80; Ta 4.59 -1.75 2.31; N 3.06 -2.30 3.88; Ta -1.02 -0.64 5.31; Co -3.60 -2.11 -3.55; N -1.64 3.69 3.75; Si -5.48 -0.92 0.24; Ta 0.87 1.52 5.29; Co 0.10 4.43 -3.43; Co 3.87 -2.11 -3.48; N -1.66 -3.90 3.81; Ta 1.81 -1.20 5.32; Si -5.58 1.21 -1.22; Si 5.79 -0.89 0.18; Ta -1.95 2.06 5.26; Ta -4.84 2.61 2.42; Si 0.08 -4.25 -4.25; Si -3.66 2.25 -4.26; Si 0.10 -2.09 -5.77; Si -1.77 1.17 -5.79; Si 1.98 1.16 -5.77; N 4.94 -0.13 3.83; Ta -0.08 -3.37 5.30; Ta -3.84 -0.11 5.26; Ta 3.69 0.97 5.29; N -5.40 -0.67 3.80; Ta -2.91 -2.83 5.27; Co -5.57 1.18 -3.46; Ta -0.08 4.23 5.23; N -0.70 0.99 6.74; Co -1.77 -1.00 -6.56; Co 1.98 -1.01 -6.54; Co 0.11 2.26 -6.55; N 0.24 -1.74 6.75; Si -5.54 -1.01 -4.26; Ta -6.66 0.41 2.34; N 2.13 0.44 6.76; Si -3.66 -2.09 -5.83; Ta 4.63 -1.74 5.27; Si 5.74 -1.03 -4.27; Si 3.86 -2.10 -5.79; Si 0.11 0.08 -7.30; N -2.59 -1.19 6.73; N 1.17 3.15 6.72; Ta -4.77 2.59 5.29; N -6.37 2.05 3.86; N -3.51 1.51 6.73; N 3.07 -2.28 6.74; Co 0.10 -4.26 -6.54; Co -3.66 2.24 -6.55; N -1.64 3.69 6.71; N -1.65 -3.91 6.72; Si -5.54 1.16 -5.79; Si -3.67 0.07 -7.31; Si -1.78 -3.18 -7.33; Si -1.78 3.33 -7.31; Si 1.98 -3.18 -7.32; Ta -1.01 -0.65 8.18; Si 3.85 0.07 -7.32; Si 1.98 3.34 -7.33; N 4.93 -0.11 6.74; Ta 0.87 1.52 8.20; Ta 1.82 -1.20 8.20; Ta -6.66 0.43 5.27; Co -5.55 -1.01 -6.55; N -5.40 -0.66 6.74; Ta -1.95 2.06 8.19; Co 5.74 -1.01 -6.56; Ta -0.08 -3.37 8.17; Ta -3.84 -0.11 8.19; Si -1.78 -1.02 -8.84; Ta 3.68 0.97 8.24; Si 2.00 -1.03 -8.83; Si 0.10 2.25 -8.84; Ta -2.90 -2.82 8.18; Ta -0.08 4.23 8.16; N -6.34 2.05 6.73; Ta 4.63 -1.74 8.19; Co 0.13 0.06 -9.60; N -0.69 0.99 9.64; N 0.26 -1.74 9.59; Si 7.62 -2.09 -5.77; Ta -4.77 2.60 8.17; Si 0.09 -4.26 -8.84; Si -3.67 2.24 -8.84; N 2.13 0.43 9.69; N -2.57 -1.17 9.61; N 1.15 3.14 9.61; Co -3.70 0.05 -9.61; Co -1.78 -3.18 -9.65; Co -1.79 3.37 -9.61; Co 1.97 -3.19 -9.64; N 3.08 -2.30 9.62; N -3.51 1.50 9.63; Co 3.85 0.07 -9.64; Co 1.97 3.34 -9.65; Si -1.78 1.16 -10.20; N -1.65 3.69 9.63; N -1.65 -3.89 9.58; Si -5.57 -1.02 -8.84; Ta -6.66 0.42 8.18; Si 5.74 -0.99 -8.84; Si 0.10 -2.10 -10.41; Si 1.98 1.16 -10.40; N 4.94 -0.10 9.68; Ta -0.93 -0.64 11.04; N -5.41 -0.65 9.68; Si -3.67 -2.10 -10.41; Ta 0.88 1.57 11.12; Si 3.84 -2.10 -10.40; Ta 1.81 -1.23 11.10; Ta -1.95 2.06 11.18; Ta -0.07 -3.37 11.09; N -6.35 2.04 9.59; Ta -3.80 -0.15 11.12; Ta -2.86 -2.80 11.08; Ta -0.12 4.30 11.03; Si 0.11 0.07 -11.85; Si -5.55 1.15 -10.42; Ta 3.68 0.98 11.34; Ta 4.58 -1.74 11.12; Ta -4.81 2.53 11.04; Si -3.69 0.05 -11.86; Si -1.81 -3.15 -11.89; Si -1.80 3.35 -11.86; Si 2.01 -3.19 -11.89; Si 1.94 3.29 -11.89; Si 3.84 0.07 -11.89; Co -1.79 1.15 -12.39; Ta -6.69 0.45 11.08; Co 2.02 1.23 -12.82; Co 0.10 -2.10 -12.88; Si 7.60 -2.09 -10.42; Si 1.77 0.03 13.25; Si -2.00 0.06 13.22; Co -3.64 -2.18 -12.83; Co 3.76 -2.09 -12.82; Si -0.19 3.03 13.21; Si 0.08 -4.27 -12.99; Si -3.68 3.11 13.22; Co -5.57 1.15 -12.90; Si 5.47 -0.19 13.24; Si -5.59 -0.14 13.24; Co 7.60 -2.09 -12.90"}, "run_times": ["relaxations with the learned potential PET-MAD, which propose the guest's sites, 3 runs (96 to 189 atoms): 43 to 644 s each on 16 vCPUs (AMD EPYC, Intel Xeon).", "r²SCAN relaxation, 16 runs (96 to 189 atoms): 67 to 2,123 s each on 8 vCPUs (AMD EPYC, AMD EPYC 9755, Intel Xeon).", "r²SCAN single point, with a search for lower electronic states, in the DFT code, 2 runs (96 atoms): 477 to 829 s each on 8 vCPUs (AMD EPYC, Intel Xeon).", "PBEsol stresses of the perfect crystal, for its lattice, in the DFT code (3 atoms): 6 s on 16 vCPUs (AMD EPYC).", "PBEsol single point, with a search for lower electronic states, in the DFT code, 2 runs (96 atoms): 275 to 790 s each on 8 vCPUs (AMD EPYC, Intel Xeon).", "RPBE stresses of the perfect crystal, for its lattice, in the DFT code (3 atoms): 6 s on 16 vCPUs (AMD EPYC).", "RPBE single point, with a search for lower electronic states, in the DFT code, 2 runs (96 atoms): 225 to 426 s each on 8 vCPUs (AMD EPYC, Intel Xeon).", "r²SCAN single point, with a search for lower electronic states, in the DFT code, 2 runs (189 atoms): 69 to 684 s each on one H200.", "r²SCAN single point, with a search for lower electronic states, in the DFT code, 9 runs (189 atoms): 69 to 545 s each on one H100.", "PBEsol single point, with a search for lower electronic states, in the DFT code, 3 runs (189 atoms): 31 to 45 s each on one H100.", "PBEsol single point, with a search for lower electronic states, in the DFT code, 2 runs (189 atoms): 41 to 43 s each on one H200.", "RPBE single point, with a search for lower electronic states, in the DFT code, 3 runs (189 atoms): 31 to 55 s each on one H100.", "RPBE single point, with a search for lower electronic states, in the DFT code, 2 runs (189 atoms): 30 to 46 s each on one H200.", "r²SCAN relaxation (189 atoms): 21 s on one H200.", "r²SCAN relaxation, 5 runs (189 atoms): 19 to 27 s each on one H100."]}